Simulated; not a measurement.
{"formula": "Na2Sr3CeO6", "space_group": "C2/m", "property": "orbital make-up of the electronic states", "method": {"name": "r²SCAN, with Löwdin's projections of the states", "program": "our DFT code", "known_error": "In our tests on 61 crystals, our DFT code and VASP agreed within 0.05 eV on a centre and 1 point on a share nine times in ten, but another choice of orbitals often changes a share by 10 to 60% of itself, and typically moves a centre by 0.1 eV, or by 0.3 for an early metal's d and 0.7 for a metal's p."}, "notes": ["Our DFT code projects the states on free atoms' orbitals, made orthogonal by Löwdin's method, and our own script averages over energy, so counts and shares are approximate.", "A shell's centre is the mean energy of the middle 80% of its filled states, over all its element's atoms, and its marks are the means around their 10% and 90% points. Its count includes its share of the bonds, so a formally empty shell has one too.", "What a shell has below the lowest energy that is counted, as in the 2s bands of N, O and F, is left out, so its count can be short.", "Energies are from the valence-band top, and states are counted down to −12 eV. A shell may have gaps between its marks, so its centre is a mean and needn't be a level. Weight in a distant band can pull a mark far out, and the centre too.", "The shares of the highest filled and the lowest empty state are means over any states that are degenerate with them. Those within 0.3 eV can differ, since a flatter band nearby can outweigh that state.", "The rest of the states lies in shells that aren't named, such as most elements' outer s, or in no orbital, as between the atoms. Most metals' empty p shells aren't projected on, so their neighbours' counts and shares take in part of that weight.", "The empty d shell of Sr is projected on for the shares, and not for the counts.", "The d shells of Sr and Ce are wide enough to take in part of the neighbours' states, so their weight in the filled states can be too high.", "These states are calculated without spin–orbit coupling, which would split Ce 4f.", "The remaining notes are on the crystal's structure and ground state.", "The gap in r²SCAN is typically 20 to 30% too narrow, by our tests."], "structure": {"cell": {"a": 6.152, "b": 10.628, "c": 6.085, "beta": 109.36}, "sites": [["Na", "4g", 0, 0.1654, 0], ["Sr", "2c", 0, 0, 0.5], ["Sr", "4h", 0, 0.3259, 0.5], ["Ce", "2b", 0, 0.5, 0], ["O", "4i", 0.2822, 0, 0.2408], ["O", "8j", 0.232, 0.3488, 0.2409]], "relaxed_in": "r²SCAN", "starting_structure": "a calculated one from the Alexandria database"}, "values": {"filled_shells": {"Ce 5d": {"electrons_per_atom": 1.5, "centre_eV": -1.64, "lower_mark_eV": -2.1, "upper_mark_eV": -0.9}, "Ce 4f": {"electrons_per_atom": 0.9, "centre_eV": -0.55, "lower_mark_eV": -1.2, "upper_mark_eV": -0.2}, "O 2p": {"electrons_per_atom": 5.1, "centre_eV": -0.89, "lower_mark_eV": -1.8, "upper_mark_eV": -0.2}}, "shares_within_0.3_eV_of_the_valence_band_top_percent": {"O 2p": 88, "Ce 4f": 4, "Sr 4d": 3, "the rest": 5}, "shares_within_0.3_eV_of_the_conduction_band_bottom_percent": {"Ce 4f": 97, "O 2p": 2, "Sr 4d": 1}, "shares_of_the_highest_filled_state_percent": {"O 2p": 89, "Ce 4f": 4, "Sr 4d": 1, "the rest": 6}, "shares_of_the_lowest_empty_state_percent": {"Ce 4f": 99, "Sr 4d": 1}}, "ground_state": {"method": "r²SCAN", "program": "our DFT code", "energy_above_hull_meV_per_atom": 24, "magnetic_order": "none"}, "run_times": {"this_property": ["Our DFT code, r²SCAN single point with density of states, 2 runs (12 atoms, 5×5×5 k-mesh, 1,210-point k-mesh for the density of states): 31 to 42 s each on 16 vCPUs (Intel Xeon).", "Of these, the runs added for the analysis of the shells (methods run: r²SCAN) used 11 vCPU-minutes.", "Of these, the runs added for the analysis of the band edges (methods run: r²SCAN) used 8.3 vCPU-minutes.", "A calculation may also rest on runs that weren't added for it."]}}